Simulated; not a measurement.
{"formula": "Ba2LaTi3O9", "space_group": "Cmmm", "property": "vacancy", "of": {"defect": "O vacancy", "charge": 0}, "method": {"name": "r²SCAN+U (U = 1.4 eV on Ti) supercell, relaxed in a fixed cell", "program": "dft", "known_error": ""}, "notes": ["An element's sites are numbered in the order in which the structure lists them.", "The remaining notes are on the crystal's structure and ground state.", "r²SCAN+U can choose the wrong magnetic order, or give one to a crystal that really has none."], "caution": "The crystal's structure or ground state is in some doubt; see the notes after the results.", "values": {"formation_energy_with_its_atom_put_in_its_element_eV": null, "element_as": null, "change_of_net_moment_muB": null}, "structure": {"cell": {"a": 5.636, "b": 16.887, "c": 3.971}, "sites": [["Ba", "4i", 0, 0.3325, 0], ["La", "2a", 0, 0, 0], ["Ti", "2c", 0.5, 0, 0.5], ["Ti", "4j", 0, 0.1663, 0.5], ["O", "2b", 0.5, 0, 0], ["O", "4f", 0.25, 0.25, 0.5], ["O", "4i", 0, 0.1593, 0], ["O", "8q", 0.2409, 0.0789, 0.5]], "relaxed_in": "r²SCAN+U (U = 1.4 eV on Ti)", "starting_structure": "a guess, made by putting other elements into another crystal's structure, and relaxing or resizing it with learned potentials"}, "ground_state": {"method": "r²SCAN+U", "program": "dft", "energy_above_hull_meV_per_atom": 0, "magnetic_order": "ferromagnetic"}, "notes_on_the_results": {"notes": ["Its energy isn't settled. Its run on the final, finer k-points didn't finish, which leaves only its energy on the relaxation's. In a supercell of 60 atoms that repeats every 9.7 Å, the calculation gave 6.10 eV for the vacancy on O4, against O₂'s fitted energy. The vacancy is set against the supercell relaxed without it, which lies 0.02 eV under the undistorted crystal. The cell's net moment changed by +2.09 μB. A lone vacancy's energy in this crystal may be very different, so nothing here counts as a value. A learned potential (PET-OMat) gave DFT its first guess.", "The remaining notes are on the crystal's structure and ground state.", "The ground state's Fermi level lies about 0.6 eV above a gap of about 2.5 eV, with 1 electron between them for every 15 atoms.", "The crystal comes out as a metal with its U, which suits insulators: a U favours moments, and an order of charges or orbitals that would open a gap can be missed."]}, "run_times": {"this_property": ["The learned potential PET-OMat, relaxations of a supercell with a vacancy (59 atoms, 4 defect positions): 45 s on 16 vCPUs (AMD EPYC).", "r²SCAN+U relaxation in a fixed cell, 5 runs (3×3×3 k-mesh, spin-polarised): from 1.8 min (59 atoms, 6 steps) to 5.1 min (60 atoms, 9 steps) on 16 vCPUs, summing to 17 min.", "r²SCAN+U single point, 8 runs (spin-polarised): from 36 s (15 atoms, 768 k-points) to 1.8 min (60 atoms, 3×3×3 k-mesh) on 16 vCPUs, summing to 9.2 min.", "r²SCAN+U single point (15 atoms, 108 k-points, spin-polarised): 22 s on 4 vCPUs (AMD EPYC).", "r²SCAN+U single point, with its SCF unconverged, 2 runs (59 atoms, 192 k-points, spin-polarised): 52 to 78 min each on 32 vCPUs (Intel Xeon).", "r²SCAN+U single point, out of memory (59 atoms, 192 k-points, spin-polarised): 18 s on 32 vCPUs (AMD EPYC).", "Together these used 76 vCPU-hours.", "Its runs, timed or not, include those on the perfect crystal, but not any shared ones behind its element's energy."]}}